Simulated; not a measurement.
{"formula": "TlHSO4", "space_group": "P2_1/m", "property": "spin–orbit splittings at the band edges", "method": {"name": "r²SCAN with spin–orbit coupling", "program": "dft", "known_error": "In our tests on 11 semiconductors with no atom heavier than tellurium, r²SCAN's split-off energies were typically 5% under the measured ones (in Carrier and Wei, arXiv:cond-mat/0403409), while its gaps are usually too narrow, and its spin splittings have had only one test against measurement (Sakano et al., arXiv:1205.3005)."}, "notes": ["The bands, and so the gap, were made self-consistent with spin–orbit coupling, with no atom moved.", "The crystal has an inversion, which with time reversal keeps every level twofold, so no band's spins are split.", "Coordinates of k are in the reciprocal axes of the conventional cell.", "The remaining notes are on the crystal's structure and ground state.", "The gap in r²SCAN is typically 20 to 30% too narrow, by our tests.", "With spin–orbit coupling a gap in r²SCAN is usually too narrow, so it needn't be nearer the real one than the gap without."], "values": {"r²SCAN_gap_without_the_coupling_eV": 5.0, "r²SCAN_gap_with_the_coupling_eV": 4.73, "valence_top_at": "near k = (0, 0.38, 0)", "conduction_bottom_at": "near k = (0, 0.42, 0.5)", "valence_spin_splitting_meV": 0, "valence_spin_splitting_coefficient_α_eV_Å": 0, "conduction_spin_splitting_meV": 0, "conduction_spin_splitting_coefficient_α_eV_Å": 0}, "structure": {"cell": {"a": 5.257, "b": 5.668, "c": 6.846, "beta": 101.34}, "sites": [["Tl", "2e", 0.4928, 0.25, 0.7085], ["H", "2a", 0, 0, 0], ["S", "2e", 0.9699, 0.25, 0.2576], ["O", "2e", 0.2532, 0.25, 0.3059], ["O", "2e", 0.842, 0.25, 0.4257], ["O", "4f", 0.1214, 0.5355, 0.8715]], "relaxed_in": "r²SCAN", "starting_structure": "a calculated one, made by putting other elements into a structure from the Materials Project or the Crystallography Open Database and relaxing it with the learned potential PET-OMat"}, "ground_state": {"method": "r²SCAN", "program": "dft", "energy_above_hull_meV_per_atom": 12, "magnetic_order": "none"}, "notes_on_the_results": {"notes": ["Without the coupling, neither edge is a threefold level that lies clear of the other bands, so no split-off energy is given.", "The remaining notes are on the crystal's structure and ground state.", "The crystal lies 12 meV per atom above another structure of this formula, one built by analogy with a form of CsHSO₄, in space group P2_1/c."]}, "run_times": {"this_property": ["r²SCAN+SOC single point with band energies (14 atoms, 48 k-points, with a search for the band edges over many further k-points): 14 s on 16 vCPUs (Intel Xeon)."]}}